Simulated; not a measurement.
{"formula": "FeAlF6", "space_group": "P-31c", "property": "magnetic ordering temperature, exchange couplings and magnons", "method": {"name": "r²SCAN+U (U = 2.5 eV on Fe) fit to collinear orders' energies, with a classical Monte Carlo", "program": "The DFT code and UppASD 6.0.2", "known_error": "On oxides and fluorides with a U it was mostly too low, and came within a quarter of the measured ordering temperature for 7 of 9 in our first test but only 1 of 11 in a second, where it gave 0.1 to 2 times the measured one, and it was far too high for a ferromagnetic iodide."}, "notes": ["The couplings are from the energies of collinear orders, with the relaxed crystal held. 11 runs were made, in cells of up to 32 atoms. The k-meshes have 30 to 75 points.", "The magnons are from linear spin-wave theory without anisotropy.", "The Curie–Weiss temperature is much rougher than an ordering temperature, and can have the wrong sign where couplings compete.", "A coupling's neighbours are the number of such pairs that an atom of its first site has, on average.", "With the same couplings, quantum spins S would have mean-field and Curie–Weiss temperatures (S + 1)/S times as large as these classical ones.", "With a U the couplings and magnons may still be too strong. Classical spins order too low, which can hide that in the temperature.", "The remaining notes are on the crystal's structure and ground state.", "In our tests on five chlorides and bromides, the gap in r²SCAN with a U was up to 1.5 eV too narrow. We have tested no fluoride, whose gap may be several eV too narrow.", "r²SCAN+U can choose the wrong magnetic order, or give one to a crystal that really has none."], "caution": "The crystal's structure or ground state is in some doubt; see the notes after the results.", "values": {"neel_temperature_K": 5.5, "mean_field_temperature_K": 7.9, "curie_weiss_temperature_K": -8.9, "model_keeps_the_order": true, "magnon_bandwidth_meV": 0.87, "fastest_magnon_speed_km_per_s": 0.58, "slowest_magnon_speed_km_per_s": 0.23, "mean_spins_with_what_they_induce_μB": {"Fe": 5.0}, "chief_couplings": [{"pair": "Fe–Fe", "distance_Å": 4.8, "neighbours": 6, "spins": "parallel", "J_meV": -0.02}, {"pair": "Fe–Fe", "distance_Å": 5.21, "neighbours": 6, "spins": "opposed", "J_meV": -0.36}, {"pair": "Fe–Fe", "distance_Å": 7.08, "neighbours": 6, "spins": "opposed", "J_meV": 0.0}]}, "structure": {"cell": {"a": 4.797, "c": 8.834}, "sites": [["Fe", "2c", "1/3", "2/3", 0.25], ["Al", "2b", 0, 0, 0], ["F", "12i", 0.0319, 0.3223, 0.1187]], "relaxed_in": "r²SCAN+U (U = 2.5 eV on Fe)", "starting_structure": "a calculated one from the Alexandria database"}, "ground_state": {"method": "r²SCAN+U", "program": "dft", "energy_above_hull_meV_per_atom": 30, "magnetic_order": "antiferromagnetic"}, "notes_on_the_results": {"notes": ["They are fitted to E = −Σ J e·e over pairs of unit vectors, so a positive J favours parallel spins. There are 4 couplings, out to 8.8 Å, which take in those of longer bonds. Of the couplings, 1 is too small to tell from none, and taken as none. The fit has no separate term for 3 bonds within that reach, the shortest at 8.31 Å, so their couplings are either missing or taken in by others. The fit misses the energies by 0.00 meV per spin, where those energies span 2.2 meV per spin.", "All of one atom's couplings add up to: Fe +2.05 meV. In such a sum each counts as positive where it favours this order. In the model, parallel spins lie 2.2 meV per spin above this order, with the structure held.", "In the model this order is stable against every small turn, so no spiral, canting or other order lies lower.", "The remaining notes are on the crystal's structure and ground state.", "Another structure of this formula, one from Alexandria in space group R-3, lies 17 meV per atom below the crystal."]}, "run_times": {"this_property": ["r²SCAN+U single point, 2 runs (16 atoms, 75 k-points, spin-polarised): 14 to 25 s each on 4 vCPUs (Intel Xeon).", "r²SCAN+U single point, 9 runs (32 atoms, spin-polarised): from 10 s (48 k-points) to 23 s (36 k-points) on 16 vCPUs (Intel Xeon), summing to 2.3 min.", "UppASD, classical Heisenberg Monte Carlo temperature scan with the model's ground state and spin waves (2 spins and 18 couplings per cell, supercells of some thousands of spins): 20 s on 16 vCPUs (AMD EPYC).", "Together these used 45 vCPU-minutes."]}}